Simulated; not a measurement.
{"formula": "Rb4LiF6", "space_group": "Cc", "property": "magnetic ground state among collinear orders", "method": {"name": "r²SCAN", "program": "dft", "known_error": "On insulators without a U in our tests, it told rightly whether a magnet has a net moment or is an antiferromagnet in 124 of 135, missed measured ordered moments by 0.4 μB on average, and gave an order to 9 of 22 that really have none. Its competing phases and elements may have used any of our builds. Put on one zero, their energies agreed within 0.13 meV per atom in nine of ten, but about one magnetic run in fifty ended in another state."}, "notes": ["The moments are spins alone, and a site's is that within a sphere whose radius is about 0.4 of its atom's shortest bond.", "A label such as F4 counts that element's sites, in the structure's order.", "Where the moments lie on non-metals, the gap in r²SCAN can be far narrower than a hybrid functional's."], "caution": "Some of these results are doubtful; see the notes after them.", "values": {"magnetic_order": "ferromagnetic", "kind_of_order_is_decided_in_this_method": false, "net_moment_μB_per_formula_unit": 1.0, "magnetisation_T": 0.049, "site_moments_μB": {"F4": 0.47, "F5": 0.45, "F6": 0.05}, "list_of_orders": [{"order": "spins opposed in all of the F4–F5 pairs at 4.67 Å, none at 5.48 Å and none at 6.03 Å", "energy_meV_per_magnetic_atom": -0.1}, {"order": "spins opposed in none of the F4–F5 pairs at 4.67 Å, all at 5.48 Å and half at 6.03 Å", "energy_meV_per_magnetic_atom": -0.1}, {"order": "spins opposed in none of the F4–F5 pairs at 4.67 Å, none at 5.48 Å and all at 6.03 Å", "energy_meV_per_magnetic_atom": -0.1}, {"order": "spins opposed in all of the F4–F5 pairs at 4.67 Å, all at 5.48 Å and half at 6.03 Å", "energy_meV_per_magnetic_atom": -0.1}, {"order": "parallel spins", "energy_meV_per_magnetic_atom": 0}]}, "structure": {"cell": {"a": 13.739, "b": 6.393, "c": 11.419, "beta": 109.65}, "sites": [["Rb", "4a", 0, 0.0424, 0], ["Rb", "4a", 0.0555, 0.415, 0.7769], ["Rb", "4a", 0.2309, 0.3962, 0.598], ["Rb", "4a", 0.3241, -0.0673, 0.4122], ["Li", "4a", 0.2482, 0.0942, 0.1513], ["F", "4a", 0.0271, 0.3787, 0.4862], ["F", "4a", 0.1573, 0.0559, 0.7041], ["F", "4a", 0.179, 0.2144, 0.0037], ["F", "4a", 0.2792, 0.4701, 0.3642], ["F", "4a", 0.3461, 0.2886, 0.2694], ["F", "4a", 0.3604, 0.0643, 0.6544]], "relaxed_in": "r²SCAN", "starting_structure": "a calculated one from the Alexandria database"}, "ground_state": {"method": "r²SCAN", "program": "dft", "energy_above_hull_meV_per_atom": 81}, "notes_on_the_results": {"notes": ["By their coarse meshes of k-points, the list's energies can be several meV off.", "The lowest orders that were compared lie within 1 meV per magnetic atom of each other, so in this method the crystal would order only below about 10 K, if at all, unless other pairs of spins couple more strongly.", "The crystal's relaxation moved far from the starting structure.", "The magnetic order is undecided, since the lowest states are too close to rank with confidence. One of them has opposed spins and no net moment, and the values are for another.", "This is the lowest state found from 21 collinear starts. The list's distances and energies, per magnetic atom, are from rougher runs with fewer k-points, on the structure relaxed from parallel spins. With the full k-points, and relaxed only where that promised a gain, the best other state lies within 0.1 meV per magnetic atom of it. The list leaves out further states, from −0.1 up. The atoms that count as magnetic here are 1/3 of the F."]}}